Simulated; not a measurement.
{"formula": "WO3", "space_group": "P2_1/c", "property": "a dopant's or impurity's charge states, levels and formation energy", "of": {"defect": "B on O's site", "site": ["O", "4e", 0.0393, 0.5369, 0.2825]}, "series": ["Guests on O's site in WO3 (P2_1/c)", "B on O's site in different crystals"], "results": {"r²SCAN": {"method": {"name": "r²SCAN supercell at one k-point, searched from several starting structures in PBEsol, corrected for its size, and set against HSE06's band edges, with the energies of the states that are stable or nearly so from a larger supercell of 160 atoms", "program": "VASP 6.6.1 for the supercells and the alignment of the band edges, and our DFT code for the host's permittivities, gap in HSE06 and competing phases, with our own scripts for the search, the relaxations and the size correction", "known_error": "As it's run here, against 16 measured levels of s and p elements on a site (12 in Si or Ge), this method was 0.09 eV off on average, or 7% of the gap (34% at worst), where guessing mid-gap is 31% off. That passed our mark. It gave no value for 2 more. The tests of the method as it's run here weren't blind: the calculation, and our rules for which values count, were refined after results on those cases had been seen, though nothing was fitted to them. Formation energies were checked only for 8 interstitial 3d metals in Si, and were 0.43 eV (16%) from measured ones on average, and mostly too low.", "formation_energies": "They are VASP's, all lowered by 0.26 eV, which is our DFT code's difference from it on single points at a charge of +5, each with its own elements. That is because VASP's PAW files here are lighter."}, "values": {"host_band_gap_in_HSE06_eV": 3.1, "stable_charges": [5, 4], "further_charges_may_be_stable": true, "transition_levels": [{"charges": "+5/+4", "above_valence_band_eV": null, "below_conduction_band_eV": null}], "formation_energy_with_fermi_level_at_valence_band_top_eV": {"+5": -11.51, "+4": null}, "formation_energy_with_fermi_level_in_mid_gap_eV": -3.74, "growth_for_these_energies": {"favours_the_defect": "most", "chemical_potentials_from_elements_at_0_K_eV": {"B": -2.89, "O": -2.3}, "in_equilibrium_with": ["solid W₉O₂₆ (structure by analogy)", "solid B₂O₃ from the Materials Project"]}}, "bader_charges": {"method": "Bader's partition of r²SCAN's density in our DFT code, on VASP's structures and spins, in units of e. They are usually much smaller than formal charges.", "by_the_cell's_charge": {"+5": {"guest": 2.43, "atom_that_it_replaces": -1.09, "nearest_neighbours": [{"element": "O", "count": 3, "mean_charge": -1.42, "in_the_perfect_crystal": -1.06}]}}}, "second_code": {"method": "Our DFT code repeated the stable states in r²SCAN as single points on VASP's structures and spins, with its own PAW files and its own energies of the elements. It then searched each for a lower electronic state, with the spin free and the atoms held. The structures, the band edges, any change in a larger supercell and any hydrogen-like estimate are taken from the first calculation, so those aren't checked.", "formation_energy_from_the_elements_in_mid_gap": {"VASP_eV": -4.07, "dft_eV": -4.33, "difference_as_percent": -6.4}, "search_by_charge": {"+5": "It found no state more than 0.05 eV lower."}}}, "HSE06": {"method": {"name": "HSE06 supercell at one k-point, with the atoms relaxed from where r²SCAN left them after a search in PBEsol, and corrected for its size, with r²SCAN's changes of energy in a larger supercell of 160 atoms", "program": "Our DFT code, after the semilocal runs in VASP 6.6.1, with our own scripts for the search, the relaxations and the size correction", "known_error": "As it's run here, against 18 measured levels of s and p elements on a site (13 in Si or Ge), this method was 0.08 eV off on average, or 9% of the gap (36% at worst), and mostly too high, where guessing mid-gap is 32% off. That passed our mark. The tests of the method as it's run here weren't blind: the calculation, and our rules for which values count, were refined after results on those cases had been seen, though nothing was fitted to them."}, "values": {"host_band_gap_eV": 3.17, "stable_charges": null, "transition_levels": [{"charges": "+5/+4", "above_valence_band_eV": 2.82, "below_conduction_band_eV": 0.35, "doubt": "One of its states may have a widely spread carrier, so it is less sure"}, {"charges": "+4/+3", "above_valence_band_eV": null, "below_conduction_band_eV": null}, {"charges": "+3/+2", "above_valence_band_eV": null, "below_conduction_band_eV": null}, {"charges": "+2/+1", "above_valence_band_eV": null, "below_conduction_band_eV": null}, {"charges": "+1/0", "above_valence_band_eV": null, "below_conduction_band_eV": null}]}}, "DD-RSH-CAM": {"method": {"name": "DD-RSH-CAM supercell at one k-point, with the atoms relaxed from where r²SCAN left them after a search in PBEsol, and corrected for its size, with r²SCAN's changes of energy in a larger supercell of 160 atoms", "program": "Our DFT code, after the semilocal runs in VASP 6.6.1, with our own scripts for the search, the relaxations and the size correction", "known_error": "As it's run here, against 16 measured levels of s and p elements on a site (13 in Si or Ge), this method was 0.10 eV off on average, or 10% of the gap (42% at worst), and mostly too high, where guessing mid-gap is 31% off. That passed our mark. It gave no value for 2 more. The tests of the method as it's run here weren't blind: the calculation, and our rules for which values count, were refined after results on those cases had been seen, though nothing was fitted to them."}, "values": {"host_band_gap_eV": 3.86, "stable_charges": null, "transition_levels": [{"charges": "+5/+4", "above_valence_band_eV": 3.17, "below_conduction_band_eV": 0.69, "doubt": "One of its states may have a widely spread carrier, so it is less sure"}, {"charges": "+4/+3", "above_valence_band_eV": null, "below_conduction_band_eV": null}, {"charges": "+3/+2", "above_valence_band_eV": null, "below_conduction_band_eV": null}, {"charges": "+2/+1", "above_valence_band_eV": null, "below_conduction_band_eV": null}, {"charges": "+1/0", "above_valence_band_eV": null, "below_conduction_band_eV": null}]}}}, "formation_energy_from_the_elements_in_mid_gap": {"about": "The guest comes from its element at 0 K, and any atom that it replaces returns to its own, so no compound limits their chemical potentials. The Fermi level is in the middle of HSE06's gap, and each method has its own lowest charge there. The elements have r²SCAN's structures and magnetic orders in each method, but for weak moments and moves worth under 0.05 eV, and any change that r²SCAN found in a larger supercell is added in each. Unless it's noted otherwise, the r²SCAN and rev-vdW-DF2 values are VASP's, shifted by our DFT code's difference from it on single points in r²SCAN. The HSE06 value comes from the same code and supercells as its levels, with no dispersion forces. The rev-vdW-DF2 value comes from single points in VASP on r²SCAN's structures and spins, at each charge within 0.5 eV of the lowest in r²SCAN. HSE06's and rev-vdW-DF2's formation energies haven't been checked against measurements. The shift of VASP's values is 0.26 eV downwards.", "r²SCAN": {"program": "VASP, shifted towards our DFT code", "charge": 5, "energy_eV": -4.33}, "HSE06": {"program": "our DFT code", "charge": 5, "energy_eV": -4.69, "by_charge_with_fermi_level_at_valence_band_top_eV": {"+5": -12.6, "+4": -9.78}}, "rev-vdW-DF2": {"program": "VASP, shifted towards our DFT code", "charge": 5, "energy_eV": -4.17}, "agreement": {"on_the_sign": "they agree", "spread_eV": 0.52, "spread_as_percent_of_the_mean_size": 12}}, "explaining_quantities": {"about": "These are for the first supercell, and the charges that came out stable, except those whose energy is only an estimate. Each functional relaxes from the last one's structure, and stops once it's predicted to gain under 8 meV more (16 in r²SCAN, after its first step), so distances may be a few hundredths of an Å off its own minimum, or still the last one's. One k-point can split bonds that should be equal, by as much as 6% for a soft centre in a narrow gap, and so a splitting of that size doesn't show a real distortion. A guest's move off its site may be false too. Orbitals are Kohn–Sham ones at the supercell's one k-point, which misses the band edges, and count from that functional's own valence-band top with no correction for the cell's charge, so they aren't transition levels. The nearest atoms needn't all be bonded.", "host_band_edges_on_r²SCAN's_structure_with_the_mean_potentials_aligned": {"r²SCAN": {"valence_band_top_eV": 0.0, "conduction_band_bottom_eV": 2.1}, "HSE06": {"valence_band_top_eV": -0.67, "conduction_band_bottom_eV": 2.43}}, "host_static_permittivity_in_r²SCAN_principal_values": [10.3, 37.6, 60.6], "r²SCAN": {"moments_and_shares": "within VASP's atomic spheres", "nearest_atoms_of_the_replaced_atom_Å": {"W": [1.83, 1.99]}, "by_charge": {"+5": {"nearest_atoms_Å": {"O": [1.37, 1.4]}, "guest_off_its_site_Å": 1.6, "largest_move_of_a_host_atom_Å": 2.71, "the_cell's_moment_μB": 0, "highest_filled_orbital": {"eV": 0.41, "percent_on_the_guest": 0}, "lowest_empty_orbital": {"eV": 2.11, "percent_on_the_guest": 0}}}}, "HSE06": {"moments_and_shares": "Hirshfeld's and Voronoi's, in our DFT code", "nearest_atoms_of_the_replaced_atom_Å": {"W": [1.82, 1.98]}, "by_charge": {"+5": {"is_settled": false, "nearest_atoms_Å": {"O": [1.39]}, "guest_off_its_site_Å": 1.64, "largest_move_of_a_host_atom_Å": 2.72, "the_cell's_moment_μB": 0, "highest_filled_orbital": {"eV": 0.46, "percent_on_the_guest": 0}, "lowest_empty_orbital": {"eV": 3.21, "percent_on_the_guest": 0}}, "+4": {"is_settled": false, "nearest_atoms_Å": {"O": [1.38]}, "guest_off_its_site_Å": 1.8, "largest_move_of_a_host_atom_Å": 2.31, "the_cell's_moment_μB": 1, "moment_on_the_guest_μB": 0.0, "highest_filled_orbital": {"eV": 2.3, "percent_on_the_guest": 0}, "lowest_empty_orbital": {"eV": 3.36, "percent_on_the_guest": 0}}}}, "DD-RSH-CAM": {"moments_and_shares": "Hirshfeld's and Voronoi's, in our DFT code", "nearest_atoms_of_the_replaced_atom_Å": {"W": [1.81, 1.97]}, "by_charge": {"+5": {"is_settled": false, "nearest_atoms_Å": {"O": [1.37]}, "guest_off_its_site_Å": 1.69, "largest_move_of_a_host_atom_Å": 2.73, "the_cell's_moment_μB": 0, "highest_filled_orbital": {"eV": 0.43, "percent_on_the_guest": 0}, "lowest_empty_orbital": {"eV": 3.93, "percent_on_the_guest": 0}}, "+4": {"is_settled": false, "guest_off_its_site_Å": 1.84, "largest_move_of_a_host_atom_Å": 2.23, "the_cell's_moment_μB": 1, "moment_on_the_guest_μB": 0.0, "highest_filled_orbital": {"eV": 2.44, "percent_on_the_guest": 0}, "lowest_empty_orbital": {"eV": 4.14, "percent_on_the_guest": 0}}}}}, "structure": {"host": {"relaxed_in": "r²SCAN", "relaxed_by": "our DFT code", "cell": {"a": 5.285, "b": 5.195, "c": 7.74, "beta": 91.36}, "sites": [["W", "4e", 0.2458, 0.2352, 0.2141], ["O", "4e", 0.0393, 0.5369, 0.2825], ["O", "4e", 0.2482, 0.1853, 0.494], ["O", "4e", 0.469, 0.5314, 0.7175]], "starting_structure": "a calculated one from the Materials Project"}, "defect_in_r²SCAN": {"supercell_vectors_Å": [[0.0, -10.39, 0.0], [10.571, 0.0, 0.012], [5.093, -5.195, 7.743]], "the_16_nearest_atoms_from_the_guest_by_charge_Å": {"+5": [["O", 0.56, 1.22, -0.16], ["O", -1.25, -0.55, 0.13], ["O", 0.95, -1.02, 0.11], ["W", -0.33, -2.53, 0.28], ["W", 2.57, 0.52, 0.14], ["O", -1.95, 1.97, -0.29], ["O", 2.29, 0.08, -1.87], ["W", -0.51, 3.06, -0.31], ["O", 2.42, 0.73, 1.87], ["W", -3.12, 0.34, 0.15], ["O", -0.44, 2.75, 1.79], ["O", -2.83, 0.06, -1.92], ["O", -0.41, -2.8, 1.99], ["O", -3.09, 0.67, 1.86], ["O", 0.73, -0.78, 3.52], ["O", -1.91, -3.13, -0.35]]}}}, "notes": {"on all the methods": ["Charges from +5 to −3 were calculated, in a supercell of 64 atoms whose images lie 10.4 Å apart. There, at one mean-value k-point, away from Γ, VASP relaxed 208 defect structures with PBEsol, and then, with r²SCAN, the best at each charge that the defect held. A relaxation stops, often at its first step in the second functional, once it is predicted to gain under 4 meV more in the first or 8 meV in the second (16 after its first step), and that gain is counted. One that runs out of steps may have up to 50 meV left. The size correction (after Kumagai and Oba) uses a static permittivity of 10 to 61 by axis. Of the structures in PBEsol, 24 began from random distortions on the reported site, at charges of +5 and +4, and six of these came to no usable end. Where PBEsol left other forms near the best there, the lowest few were relaxed in r²SCAN too. Last, two in PBEsol began from the best structure of a nearby charge. That stage found no clearly lower state that is counted. Since the first supercell's size can decide between close structures, three more of them, at a charge of +5, were relaxed in r²SCAN in a larger one too. For the charge +5 such a structure lies 0.33 eV (11% of HSE06's gap) below the earlier choice there, and 0.25 eV above it in the first supercell. It takes that one's place in both cells. A structure that was replaced didn't go on to the hybrids, in which it could be the lower. Each of three sites of O had its own search through the charges. The numbers here are for the site O1, on which the defect costs least in PBEsol at a charge of −3.", "The levels on the other sites are only for information, and are from r²SCAN's energies in the first supercell, counted from HSE06's valence-band top. On O3 it costs 0.17 eV less in mid-gap, and has (+5/+4) at 2.65 eV; (+4/+3) not settled; (+3/+2) not settled; (+2/+1) not settled; (+1/0) not settled, though that isn't settled. On O2 it costs 0.55 eV less in mid-gap, and has (+5/+4) at 2.83 eV; (+4/+3) not settled; (+3/+2) not settled; (+2/+1) not settled; (+1/0) not settled. On O3 the levels aren't settled, since at a charge of +3 a rearrangement reached the far half of the cell. Started from the same rearrangement, the perfect supercell gains nothing that matters in PBEsol, so the rearrangement is the defect's own, and reaches too far for this cell. So a lower state on another site may have been missed.", "Only the nearest neighbours are listed, so longer bonds may be left out.", "An element's sites are numbered in the order in which the structure lists them.", "Every value leaves out spin–orbit coupling, which in r²SCAN narrows the host's gap by 0.05 eV (2%).", "The host was relaxed with its symmetry kept. On a coarser k-mesh that both codes took, VASP's gap with the supercell's PAW files differs from our DFT code's in HSE06 by −0.182 eV (−5.9%), and in DD-RSH-CAM by −0.275 eV (−7.0%). The conduction-band bottom is set by our DFT code's gap, so depths below it from VASP's cells would change by as much against VASP's own.", "DD-RSH-CAM's share of exact exchange comes from the electronic permittivity in r²SCAN, and wasn't made self-consistent. Fitted to the screening in the random-phase approximation on r²SCAN's bands, its inverse range is 1.33 Å⁻¹.", "The search can still miss a lower structure. In 91 settled defects of a random sample, twelve further random starting structures at each charge that they held lowered the least energy at some Fermi level by over 0.1 eV in 11, in r²SCAN's first supercell. The median of those falls was 0.4 eV (17% of the gap), and the largest 1.9 eV. Counting unstable charges too, 27 of 424 states fell by over 0.1 eV. This record's values include no such further random structures.", "To scale any error here, 0.1 eV is 3.2% of this crystal's gap in HSE06. The tests and other runs of ours that the methods' notes cite mostly used earlier builds of the programs."], "on r²SCAN": ["Aligned by the mean electrostatic potential, HSE06's valence-band top lies 0.67 eV below r²SCAN's, and its conduction-band bottom 0.33 eV above r²SCAN's, whose gap is 2.10 eV with the supercell's settings. Unless it is said below, a deep level stays put while those edges move, so its depth changes by that edge's shift.", "With r²SCAN, VASP also relaxed the states that are stable or nearly so in a larger supercell, of 160 atoms whose images lie 13.9 Å apart, and corrected them likewise. That changed their energies by −0.08 eV at +5. The results include those changes, while the structures are the first cell's. Any other charge takes the change of the nearest one that was repeated, or of that one's earlier structure where the larger cell chose another. Counting from the valence-band top, and with the structures that the larger cell chose, the first cell alone gave (+5/+4) not settled; (+4/+3) not settled; (+3/+2) not settled; (+2/+1) not settled; (+1/0) not settled.", "The level (+5/+4) isn't settled: at a charge of +4, the search for a trapped electron found, as its lowest, one that has at most a quarter of its orbital on any one atom, and whose depth this method can't give. It isn't known whether the defect can turn negative.", "At a charge of +5, +3 and +2 at least one starting structure didn't settle, or moved atoms too far out for this cell, and is left out. At a charge of +5 the correction for the cell's size is 0.4 eV. It takes the charge as a point, and hasn't been tested here at so high a charge, so what rests on that state is less sure than usual.", "These further numbers aren't settled. A state at a charge of +4 isn't counted, since a carrier might trap itself more deeply. If it is counted, then by r²SCAN's own states, at +5, +4, +3, +2 and +1, (+5/+4) lies 0.53 eV below the conduction-band bottom, the metastable (+3/+2) lies 0.03 eV below the conduction-band bottom, (+4/+3) lies 1.53 eV inside the conduction band and (+2/+1) lies 1.58 eV inside the conduction band. A carrier in a wide orbital is counted from its band edge there, and moves with it from r²SCAN to HSE06. The energy of an electron in a wide orbital depends on the cell. At its one k-point, the perfect crystal's lowest empty level lies 0.39 eV above the conduction-band bottom. At a charge of +4 the search for a trapped electron found one that is bound by 0.22 eV, but only 24% of it lies on its leading atom.", "Whether a charge more negative than +4 is stable isn't known, since that turns on an energy that this method can't give.", "These numbers aren't settled, and are only for information. With the Fermi level at the valence-band top, the formation energy came out at −8.65 eV or less at a charge of +4, −5.75 eV or less at +3, −2.75 eV or less at +2, 0.30 eV or less at +1 and 3.40 eV or less at 0. A bound isn't a run's energy, but that of the next charge with a weakly bound carrier added.", "O₂ is taken as no richer than at 1000 K and 1 bar, and all else is at 0 K. With the Fermi level less than 2.30 eV above the valence-band top its energy is below zero, so it would form until it had pushed the Fermi level back.", "In such a compound of W, HSE06's gap may be too wide as well as too narrow, and the levels' depths err with it. The edges' error also passes into the formation energies of charged states, and of those with a shallow or localised carrier.", "The chemical potentials rest on energies at 0 K in r²SCAN, by our DFT code, of the elements, the host and any competing phases, each relaxed within its symmetry and searched for lower magnetic states in small cells. Those phases were picked from lists of known and predicted crystals by earlier calculations and learned potentials' estimates, so one may have been missed. Unmeasured cells that seem to be only the host with a little of the guest weren't counted.", "The potentials depend on a compound of which our lists have no measured structure. If it isn't really so stable, the defect would usually cost less."], "on HSE06": ["Our DFT code then relaxed the perfect cell and five of the defect's structures in HSE06, on the same lattice. The perfect cell's atoms moved by up to 0.07 Å, which gained 0.28 eV, and the defect's structures were given the same moves beforehand. The valence-band top and the gap of 3.17 eV are HSE06's by our DFT code for the crystal's own cell, whose atoms were relaxed likewise, but on a k-mesh and with its symmetry kept. That widened the gap by 0.06 eV.", "A carrier that is widely spread in r²SCAN isn't shown to be localised in the hybrid. Such an electron's level is less sure.", "At each structure's end our DFT code searched for a lower electronic state, with the net spin free. The atoms were held in that search, so it can miss a state that is lower only once they have moved. For the states that count it found none more than 0.03 eV lower.", "With r²SCAN, VASP also relaxed the states that are stable or nearly so in a larger supercell, of 160 atoms whose images lie 13.9 Å apart, and corrected them likewise. That changed their energies by −0.08 eV at +5. HSE06 wasn't run in that cell, and its energies at those charges are given the same changes. Any other charge takes the change of the nearest one that was repeated, or of that one's earlier structure where the larger cell chose another.", "As the Fermi level rises through the gap, the defect's charge seems to go from +5 to +4, then +3, then +2, then +1, then 0. (+5/+4) lies 2.82 eV above the valence-band top and 0.35 eV below the conduction-band bottom. (+4/+3) isn't settled: at a charge of +3, a further electron may well be held like the one before it, but this method can't show by how much. (+3/+2) isn't settled: at a charge of +3, a further electron may well be held like the one before it, but this method can't show by how much. (+2/+1) isn't settled: at a charge of +2, a further electron may well be held like the one before it, but this method can't show by how much. (+1/0) isn't settled: at a charge of +1, a further electron may well be held like the one before it, but this method can't show by how much. It isn't known whether the defect can turn negative.", "Counting from the valence-band top, the study from r²SCAN's energies, in HSE06's gap of 3.10 eV on r²SCAN's structure, has (+5/+4) not settled; (+4/+3) not settled; (+3/+2) not settled; (+2/+1) not settled; (+1/0) not settled. Not all of that study's levels are settled.", "At a charge of +4, with one unpaired electron and 75% of the atoms' spin on four W, it has 3 O at 1.37 Å, where O had 2 W at 1.81 to 1.98 Å (of which 2 W are now 2.73 to 3.19 Å away), and lies 1.8 Å off the site, and one O atom has moved 2.3 Å towards the defect's site.", "The defect's own relaxation in HSE06 gained 0.29 eV at +5, 0.23 eV at +4, 0.16 eV at +3 and 0.18 eV at +2. At a charge of +4 the hybrid started from a structure that may spread the electron too far in so polar a crystal, so its level may be deeper.", "The following capture's numbers are only for information, and aren't settled, since a carrier has a wide orbital, which so small a cell confines. At a charge of +4 the defect can capture a hole from the valence-band top, which frees 2.82 eV. Its luminescence isn't settled, since the larger supercell changed its two charges' energies unequally, and gave no relaxation energy that applies to it, so these numbers are only for information. The atoms then rearrange, by 22.3 amu^½ Å in mass-weighted distance, and give 0.16 eV to phonons, so the emission peaks at 2.65 eV. An atom moves by 1.5 Å or more, even to the nearest copy of the final structure. By the forces that set off that motion, the phonons' mean energy is 78 meV, and so the Huang–Rhys factor is 2.1. That makes the band 0.27 eV wide at half its height in the cold, and 0.28 eV at 300 K. The two states' parabolas cross 10.7 eV up, which is the classical barrier to capture without light. Any error in HSE06's gap passes into these energies.", "At a charge of +5, +3 and +2 at least one starting structure didn't settle, or moved atoms too far out for this cell, and is left out. At a charge of +5 the correction for the cell's size is 0.0 eV. It takes the charge as a point, and hasn't been tested here at so high a charge, so what rests on that state is less sure than usual.", "These further numbers aren't settled. A state at a charge of +1 isn't counted, since in the hybrid even the atoms far from the defect moved a long way. If it is counted, then by HSE06's own states, at +5, +4, +3, +2 and +1, the metastable (+2/+1) lies 0.24 eV below the conduction-band bottom, the metastable (+3/+2) lies 0.21 eV below the conduction-band bottom, (+4/+3) lies 1.43 eV inside the conduction band and the uncounted state at a charge of +1 misses being stable by 0.98 eV. The energy of an electron in a wide orbital depends on the cell. At its one k-point, the perfect crystal's lowest empty level lies 0.39 eV above the conduction-band bottom, and the electron gains up to 0.15 eV by exchange with itself.", "In such a compound of W, HSE06's gap may be too wide as well as too narrow, and the levels' depths err with it."], "on DD-RSH-CAM": ["Our DFT code then relaxed the perfect cell and five of the defect's structures in DD-RSH-CAM, on the same lattice. The perfect cell's atoms moved by up to 0.17 Å, which gained 1.22 eV, and the defect's structures were given the same moves beforehand. The valence-band top and the gap of 3.86 eV are DD-RSH-CAM's by our DFT code for the crystal's own cell, whose atoms were relaxed likewise, but on a k-mesh and with its symmetry kept. That narrowed the gap by 0.04 eV. DD-RSH-CAM's share of exact exchange falls from 100% at short range to 19% at long range, which is the inverse of the crystal's electronic permittivity, and is half way between at 0.4 Å. Where a band edge is made of d levels whose shell isn't full, DD-RSH-CAM's gap can be far too wide: by 1 to 3 eV in the monoxides from MnO to NiO (Liu et al., 2020, J. Phys.: Condens. Matter 32, 015502). In our tests it is 0.7 eV too wide in TiO₂, whose shell is empty, and in LiCoO₂, whose cobalt has no moment, it is 6.5 eV where HSE06 gives 4.2.", "A carrier that is widely spread in r²SCAN isn't shown to be localised in the hybrid. Such an electron's level is less sure.", "At each structure's end our DFT code searched for a lower electronic state, with the net spin free. The atoms were held in that search, so it can miss a state that is lower only once they have moved. For the states that count it found none more than 0.03 eV lower.", "With r²SCAN, VASP also relaxed the states that are stable or nearly so in a larger supercell, of 160 atoms whose images lie 13.9 Å apart, and corrected them likewise. That changed their energies by −0.08 eV at +5. DD-RSH-CAM wasn't run in that cell, and its energies at those charges are given the same changes. Any other charge takes the change of the nearest one that was repeated, or of that one's earlier structure where the larger cell chose another.", "As the Fermi level rises through the gap, the defect's charge seems to go from +5 to +4, then +3, then +2, then +1, then 0. (+5/+4) lies 3.17 eV above the valence-band top and 0.69 eV below the conduction-band bottom. (+4/+3) isn't settled: at a charge of +3, a further electron may well be held like the one before it, but this method can't show by how much. (+3/+2) isn't settled: at a charge of +3, a further electron may well be held like the one before it, but this method can't show by how much. (+2/+1) isn't settled: at a charge of +2, a further electron may well be held like the one before it, but this method can't show by how much. (+1/0) isn't settled: at a charge of +1, a further electron may well be held like the one before it, but this method can't show by how much. It isn't known whether the defect can turn negative.", "Counting from the valence-band top, the study from r²SCAN's energies, in HSE06's gap of 3.1 eV, has (+5/+4) not settled; (+4/+3) not settled; (+3/+2) not settled; (+2/+1) not settled; (+1/0) not settled. Not all of that study's levels are settled.", "At a charge of +4 the hybrid started from a structure that may spread the electron too far in so polar a crystal, so its level may be deeper.", "The following capture's numbers are only for information, and aren't settled, since a carrier has a wide orbital, which so small a cell confines. At a charge of +4 the defect can capture a hole from the valence-band top, which frees 3.17 eV. Its luminescence isn't settled, since the larger supercell changed its two charges' energies unequally, and gave no relaxation energy that applies to it, so these numbers are only for information. The atoms then rearrange, by 22.3 amu^½ Å in mass-weighted distance, and give 0.04 eV to phonons, so the emission peaks at 3.13 eV. An atom moves by 1.5 Å or more, even to the nearest copy of the final structure. By the forces that set off that motion, the phonons' mean energy is 93 meV, and so the Huang–Rhys factor is 0.4. That makes the band 0.14 eV wide at half its height in the cold, and 0.14 eV at 300 K. The two states' parabolas cross 65.7 eV up, which is the classical barrier to capture without light. Any error in DD-RSH-CAM's gap passes into these energies.", "At a charge of +5, +3 and +2 at least one starting structure didn't settle, or moved atoms too far out for this cell, and is left out. At a charge of +5 the correction for the cell's size is 0.0 eV. It takes the charge as a point, and hasn't been tested here at so high a charge, so what rests on that state is less sure than usual.", "These further numbers aren't settled. By DD-RSH-CAM's own states, at +5, +4, +3, +2 and +1, the metastable (+3/+2) lies 0.43 eV below the conduction-band bottom, the metastable (+2/+1) lies 0.43 eV below the conduction-band bottom and (+4/+3) lies 1.58 eV inside the conduction band."]}, "run_times": ["HSE06 single point, with a search for lower states, in our DFT code, 2 runs (64 atoms): 226 to 358 s each on 8 vCPUs (AMD EPYC, Intel Xeon).", "HSE06 relaxation, with a search for lower states, in our DFT code, 7 runs (64 atoms): 196 to 4,188 s each on 8 vCPUs (AMD EPYC, Intel Xeon).", "HSE06 band edges of the host in our DFT code (16 atoms): 20 s on 16 vCPUs (AMD EPYC).", "HSE06 relaxation of the host's own cell in our DFT code (16 atoms): 77 s on 8 vCPUs (AMD EPYC).", "HSE06 band edges of the host in our DFT code (16 atoms): 58 s on 8 vCPUs (Intel Xeon).", "DD-RSH-CAM single point, with a search for lower states, in our DFT code, 2 runs (64 atoms): 504 to 509 s each on 8 vCPUs (AMD EPYC, Intel Xeon).", "DD-RSH-CAM relaxation, with a search for lower states, in our DFT code, 8 runs (64 atoms): 326 to 3,012 s each on 8 vCPUs (AMD EPYC, Intel Xeon).", "DD-RSH-CAM band edges of the host in our DFT code (16 atoms): 30 s on 16 vCPUs (AMD EPYC).", "DD-RSH-CAM relaxation of the host's own cell in our DFT code (16 atoms): 395 s on 8 vCPUs (Intel Xeon).", "DD-RSH-CAM band edges of the host in our DFT code (16 atoms): 154 s on 8 vCPUs (Intel Xeon).", "HSE06 single point of a reference in our DFT code, 2 runs (2 to 12 atoms): 10 to 20 s each on 8 vCPUs (AMD EPYC).", "r²SCAN single point, with a search for lower states, in our DFT code, 2 runs (64 atoms): 47 to 69 s each on 8 vCPUs (AMD EPYC, Intel Xeon).", "r²SCAN single point of a reference in our DFT code, 2 runs (2 to 12 atoms): 4 to 9 s each on 8 vCPUs (AMD EPYC)."]}